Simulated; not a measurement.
{"formula": "KCdRuCl6", "space_group": "P312", "property": "effective masses", "method": {"name": "r²SCAN+rVV10 without spin–orbit coupling or phonons, as the bare bands' conductivity masses, averaged over each edge's carriers at 300 K", "program": "The DFT code and BoltzTraP2 26.3.1"}, "notes": ["A carrier's mass is the harmonic mean over directions.", "The distance to the next band is the least at one k-point, among the states within 0.1 eV of the edge.", "The masses are averaged over magnetic domains.", "The moments are held in their order, which a real crystal may have lost at 300 K. Another order, even of nearly the same energy, can halve or double a heavy mass.", "The remaining notes are on the crystal's structure and ground state.", "Without a U, the gap in r²SCAN+rVV10 of a compound with moments on an open d shell can be several times too narrow.", "r²SCAN+rVV10 can choose the wrong magnetic order, or give one to a crystal that really has none."], "caution": "Some of these results are doubtful; see the notes after them.", "values": {"electron_mass_mₑ": 8.9, "electron_masses_by_direction_mₑ": {"in the ab plane": 6.4, "along c": 43}, "electron_density_of_states_mass_mₑ": 6.6, "effective_density_of_conduction_states_at_300_K_per_cm3": 4.3e+20, "distance_to_the_next_conduction_band_of_its_spin_eV": 1.38, "hole_mass_mₑ": 10, "hole_masses_by_direction_mₑ": {"in the ab plane": 7.2, "along c": 44}, "hole_density_of_states_mass_mₑ": 10, "effective_density_of_valence_states_at_300_K_per_cm3": 8.3e+20, "distance_to_the_next_valence_band_of_its_spin_eV": 0.02}, "structure": {"cell": {"a": 6.523, "c": 6.643}, "sites": [["K", "1a", 0, 0, 0], ["Cd", "1d", "1/3", "2/3", 0.5], ["Ru", "1f", "2/3", "1/3", 0.5], ["Cl", "6l", 0.3751, 0.0302, 0.2952]], "relaxed_in": "r²SCAN+rVV10", "starting_structure": "a calculated one from the Alexandria database"}, "ground_state": {"method": "r²SCAN+rVV10", "program": "dft", "energy_above_hull_meV_per_atom": 36, "magnetic_order": "antiferromagnetic"}, "notes_on_the_results": {"notes": ["The gap of these bands, 0.56 eV, is well under HSE06's, 2.06, so their edges may be other states than the real ones, or have other shapes.", "The magnetic cell is twice as large as the crystal's primitive cell. That folds the bands, so the next band can be the same one, brought from another wavevector.", "The remaining notes are on the crystal's structure and ground state.", "The ground state leaves out spin–orbit coupling, which is strong on Ru, and can change or remove the moments, and with them the order and any gap."], "on_the_method": {"known_error": "We have no test on magnets or on bands as narrow as its electrons' and holes', whose masses depend strongly on the functional, and whose real carriers often hop as small polarons."}}, "run_times": {"this_property": ["r²SCAN+rVV10 single point with band energies, 4 runs (18 atoms, 96 k-points, spin-polarised): from 83 s (bands at 44 k-points) to 5.2 min (bands at 320 k-points) on 16 vCPUs (Intel Xeon), summing to 14 min.", "BoltzTraP2, band interpolation and Boltzmann transport (18 atoms, 10 bands, 243 irreducible k-points): 3 s on 4 vCPUs (AMD EPYC).", "Together these used 3.8 vCPU-hours."]}}